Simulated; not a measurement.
{"property": "binding energies and charge levels of a defect pair", "host": "wurtzite AlN", "formula": "AlN", "space_group": "P6_3mc", "defect": "Hf on a site of Al next to O on a site of N", "symbol": "Hf_Al–O_N", "method": "The defects' values and the gaps are calculated by DFT, and not measured. The main ones are the hybrid HSE06's, with PBE0's and r²SCAN's beside them where those were obtained. The program is the DFT code, a plane-wave PAW code, at 420 eV, with one mean-value k-point in each supercell. In every functional the cell is held at r²SCAN's lattice, and the host's sites and the distances between them are r²SCAN's. At each charge r²SCAN relaxed many starts in the small cell (sites, bonds made or broken, spins and random moves), and the best of those in the main cell. HSE06 then relaxed the best few at the charges that might be stable, with further starts where a carrier might settle on one atom. PBE0, whose gap is wider, relaxed HSE06's lowest states again. Charged cells have Kumagai and Oba's correction (Phys. Rev. B 89, 195205), by our own code, with the static permittivity. Band edges are the perfect crystal's in the same functional, a hybrid's from a coarse mesh plus r²SCAN's change to a fine one, and they aren't shifted to the measured gap. As a check of the size, r²SCAN's lowest structures were relaxed again in the large cell. There is no spin–orbit coupling, dispersion term or vibrational energy. Each run's spin is collinear and fixed. Open shells with no net spin were tried only on dangling bonds in a covalent crystal, or where some moments had turned over by themselves. Holes on separate anions were mostly tried only with parallel spins, so their net spin is undecided.", "known_error": "Against 60 measured levels of pairs, most of them in Si and none a deep one in an oxide, this method's HSE06 missed by 0.09 eV on average and by at most 0.42, so close levels or spins may be in the wrong order, and 14 of the 60 came out metastable or at or beyond a band's edge. Against 18 measured binding energies HSE06 missed by 0.21 eV on average and by at most 0.74, nearly always binding too strongly. Other functionals' values weren't checked against measurements. Levels in wide-gap oxides and nitrides are probably less sure, since they move with the share of exact exchange. The large cell moved about 95% of r²SCAN's levels and bindings by 0.09 eV or less, though it tends to move a layered host's further. Searching 61 defects again, with three times the random moves, found a lower state in HSE06 for 5 of them, by 0.2 to 0.5 eV, and at 7 of 183 stable charges.", "definitions": "The two parts are nearest neighbours of their kinds of site, and an interstitial lies beside its partner or on an atom beside it. A binding energy is the separate parts' energy less the pair's, so it's positive where they attract. At a fixed charge the parts share it in the cheapest way that their counted states allow, which may leave a hole (h⁺) or an electron (e⁻) to the crystal. At a given Fermi level each has its own stable charge, and electrons come and go at that level. A neutral defect is the lowest of its neutral state and its charged ones with their carriers given to the crystal, at the band's edge or self-trapped. Each charge has the lowest sites, shape and spin that were found for it, so a level may join states on unlike sites. Levels are thermodynamic. Stable charges, structures and unlabelled values are HSE06's. A level at or just beyond an edge is of a localised state, and may lie inside the real gap, above all where HSE06's is too narrow. Another functional's values are for the same charges, from its own valence band, and may lie outside its own gap. They're left out where no such state was obtained in it, or its lowest isn't counted. A state isn't counted if a carrier has over 30% of its weight spread on the far half of the atoms, so shallow, hydrogen-like levels are missing, and such a donor or acceptor shows as charged across the gap. Nor is one in which the host breaks down at an extreme charge, by joining its anions with more holes than the parts bring or by further atoms leaving their sites, though most that have a milder charge's shape do count, as do most pairs with v_O at +2. Such states weren't searched in full. A state's energy is its cell's less the perfect cell's, with its electrons exchanged at the valence band's top and no reservoir for its atoms. Its nearest atoms are in Å from its middle. An atom's moment is the spin in its share of the cell, which can be a neighbour's dangling bond's. A small v is a vacancy.", "notes_with_values_in_HSE06_unless_they_name_another_method": ["Some of these results are doubtful; see the notes after them."], "band_gap_eV": {"HSE06": 5.6, "PBE0": 6.32, "r2SCAN": 4.88}, "binding_energies": {"at_fixed_charge": [{"reaction": "Hf_Al(+1) + O_N(+1) → Hf_Al–O_N(+2)", "binding_eV": {"HSE06": -0.62, "PBE0": -0.62, "r2SCAN": -0.62, "r2SCAN_in_the_large_cell": -0.61}}, {"reaction": "Hf_Al(0) + O_N(+1) → Hf_Al–O_N(+1)", "binding_eV": {"HSE06": 0.32, "PBE0": 0.32, "r2SCAN": 0.32, "r2SCAN_in_the_large_cell": 0.32}}, {"reaction": "Hf_Al(0) + O_N(0) → Hf_Al–O_N(0)", "binding_eV": {"HSE06": 1.43, "PBE0": 1.44, "r2SCAN": 1.26, "r2SCAN_in_the_large_cell": 1.26}}, {"reaction": "Hf_Al(0) + O_N(-1) → Hf_Al–O_N(-1)", "binding_eV": {"HSE06": 1.54, "PBE0": 1.54, "r2SCAN": 1.52, "r2SCAN_in_the_large_cell": 1.53}}, {"reaction": "Hf_Al(-1) + O_N(-1) → Hf_Al–O_N(-2)", "binding_eV": {"HSE06": 1.73, "PBE0": 1.75, "r2SCAN": 1.67, "r2SCAN_in_the_large_cell": 1.66}}], "by_fermi_level_in_HSE06": [{"fermi_level": "the valence band's top", "reaction": "Hf_Al(+1) + O_N(+1) → Hf_Al–O_N(+2)", "binding_eV": {"HSE06": -0.62}}, {"fermi_level": "mid-gap", "reaction": "Hf_Al(+1) + O_N(+1) → Hf_Al–O_N(+2)", "binding_eV": {"HSE06": -0.62}}, {"fermi_level": "the conduction band's bottom", "reaction": "Hf_Al(-1) + O_N(-1) → Hf_Al–O_N(-2)", "binding_eV": {"HSE06": 1.73}}], "between_neutral_defects_in_HSE06": {"binding_eV": {"HSE06": 1.43}, "with_their_carriers_in_the_crystal": []}, "further_apart_in_r2SCAN": {"charge": 2, "about": "Some pairings beyond nearest neighbours, on the nearest pair's kinds of site, each relaxed once at its spin, with no search. A negative energy means that it's bound more strongly.", "pairings": [{"sites_apart_Å": 3.08, "energy_above_the_nearest_pair_eV": {"r2SCAN": 0.08}}, {"sites_apart_Å": 3.64, "energy_above_the_nearest_pair_eV": {"r2SCAN": -0.16}}, {"sites_apart_Å": 3.64, "energy_above_the_nearest_pair_eV": {"r2SCAN": -0.15}}, {"sites_apart_Å": 4.37, "energy_above_the_nearest_pair_eV": {"r2SCAN": -0.24}}, {"sites_apart_Å": 4.37, "energy_above_the_nearest_pair_eV": {"r2SCAN": -0.22}}]}}, "stable_charges_in_HSE06": [2, 1, 0, -1, -2], "charge_transition_levels": [{"transition": "(+2/+1)", "above_valence_band_eV": {"HSE06": 4.0, "PBE0": 4.37, "r2SCAN": 3.39, "r2SCAN_in_the_large_cell": 3.4}, "below_conduction_band_in_HSE06_eV": 1.6}, {"transition": "(+1/0)", "above_valence_band_eV": {"HSE06": 4.2, "PBE0": 4.58, "r2SCAN": 3.75, "r2SCAN_in_the_large_cell": 3.76}, "below_conduction_band_in_HSE06_eV": 1.4}, {"transition": "(0/-1)", "above_valence_band_eV": {"HSE06": 4.87, "PBE0": 5.25, "r2SCAN": 4.27, "r2SCAN_in_the_large_cell": 4.27}, "below_conduction_band_in_HSE06_eV": 0.73}, {"transition": "(-1/-2)", "above_valence_band_eV": {"HSE06": 5.26, "PBE0": 5.63, "r2SCAN": 4.72, "r2SCAN_in_the_large_cell": 4.73}, "below_conduction_band_in_HSE06_eV": 0.34}], "parts_alone": {"Hf_Al": {"stable_charges_in_HSE06": [1, 0, -1], "charge_transition_levels": [{"transition": "(+1/0)", "above_valence_band_eV": {"HSE06": 4.94, "PBE0": 5.32, "r2SCAN": 4.33, "r2SCAN_in_the_large_cell": 4.34}, "below_conduction_band_in_HSE06_eV": 0.66}, {"transition": "(0/-1)", "above_valence_band_eV": {"HSE06": 5.45, "PBE0": 5.83, "r2SCAN": 4.87, "r2SCAN_in_the_large_cell": 4.87}, "below_conduction_band_in_HSE06_eV": 0.15}]}, "O_N": {"stable_charges_in_HSE06": [1, -1], "charge_transition_levels": [{"transition": "(+1/-1)", "above_valence_band_eV": {"HSE06": 5.14, "PBE0": 5.52, "r2SCAN": 4.61, "r2SCAN_in_the_large_cell": 4.62}, "below_conduction_band_in_HSE06_eV": 0.46}], "levels_of_metastable_charges_between": [{"transition": "(+1/0)", "above_valence_band_eV": {"HSE06": 5.31, "PBE0": 5.69, "r2SCAN": 4.69, "r2SCAN_in_the_large_cell": 4.69}, "below_conduction_band_in_HSE06_eV": 0.29}, {"transition": "(0/-1)", "above_valence_band_eV": {"HSE06": 4.97, "PBE0": 5.35, "r2SCAN": 4.53, "r2SCAN_in_the_large_cell": 4.54}, "below_conduction_band_in_HSE06_eV": 0.62}]}}, "states": [{"method": "HSE06", "charge": 2, "stable_for_fermi_levels_eV": [0.0, 4.0], "net_spin_μB": 0, "structure": "One O lies on a 4-fold site of N, with 3 Al at 1.94 to 1.99 Å and 1 Hf at 2.07 Å. One Hf lies on a 4-fold site of Al, with 4 N at 2.00 to 2.85 Å and 1 O at 2.07 Å. Those two atoms are 2.07 Å apart.", "energy_eV": {"HSE06": -15370.974}, "of_which_Kumagai_Oba_correction_eV": 1.244, "nearest_atoms": ["O 0.00 -0.99 -0.28", "Hf 0.00 0.99 0.28", "Al 1.64 -1.78 0.40", "Al -1.64 -1.78 0.40", "Al 0.00 -0.85 -2.27", "N -1.65 1.99 -0.23", "N 1.65 1.99 -0.23", "N 0.00 1.02 2.31"], "next_state_found": {"method": "HSE06", "higher_by_eV": {"HSE06": 0.15}, "net_spin_μB": 0, "structure": "One Hf lies on a 4-fold site of Al, with 4 N at 2.00 to 2.87 Å and 1 O at 2.09 Å. One O lies on a 4-fold site of N, with 3 Al at 1.98 Å and 1 Hf at 2.09 Å. Those two atoms are 2.09 Å apart."}}, {"method": "HSE06", "charge": 1, "stable_for_fermi_levels_eV": [4.0, 4.2], "net_spin_μB": 1, "structure": "One Hf lies on a 4-fold site of Al, with 3 N at 1.99 to 2.10 Å and 1 O at 2.13 Å. One O lies 0.36 Å from a 4-fold site of N, with 3 Al at 1.86 to 2.02 Å and 1 Hf at 2.13 Å. Those two atoms are 2.13 Å apart. Its largest moments, in μB, are 0.34 on Hf, 0.19 on Al and 0.10 on O.", "energy_eV": {"HSE06": -15366.978}, "of_which_Kumagai_Oba_correction_eV": 0.42, "nearest_atoms": ["Hf 0.92 -0.39 0.38", "O -0.92 0.39 -0.38", "Al -2.32 -0.55 0.40", "Al -0.71 0.40 -2.24", "N 2.62 0.45 -0.23", "Al -0.57 2.19 0.47", "N 0.95 -0.53 2.41", "N 0.89 -2.41 -0.20"], "next_state_found": {"method": "HSE06", "higher_by_eV": {"HSE06": 0.06}, "net_spin_μB": 1, "structure": "One O lies 0.31 Å from a 4-fold site of N, with 3 Al at 1.87 to 1.95 Å and 1 Hf at 2.19 Å. One Hf lies on a 4-fold site of Al, with 4 N at 2.01 to 2.72 Å and 1 O at 2.19 Å. Those two atoms are 2.19 Å apart. Its largest moments, in μB, are 0.55 on Hf."}}, {"method": "HSE06", "charge": 0, "stable_for_fermi_levels_eV": [4.2, 4.87], "net_spin_μB": 0, "structure": "One O lies between the sites, with 3 Al at 1.79 to 2.03 Å and 1 Hf at 2.11 Å. One Hf lies on a 4-fold site of Al, with 4 N at 2.03 to 2.94 Å and 1 O at 2.11 Å. A 4-fold site of N is empty, 1.01 Å from the O and 1.73 Å from the Hf. Those two atoms are 2.11 Å apart.", "energy_eV": {"HSE06": -15362.779}, "of_which_Kumagai_Oba_correction_eV": 0, "nearest_atoms": ["O -0.67 0.39 0.52", "Hf 1.07 -0.62 -0.08", "Al -0.44 2.16 0.32", "Al -2.08 -0.69 0.31", "Al -0.31 0.18 -2.41", "N 2.82 0.30 -0.51", "N 1.15 -2.60 -0.51", "Al -0.47 0.27 2.54", "N 1.14 -0.66 2.09", "N -2.08 -0.74 2.20", "N -0.40 2.17 2.20"], "next_state_found": {"method": "HSE06", "higher_by_eV": {"HSE06": 0.31}, "net_spin_μB": 2, "structure": "One Hf lies on a 4-fold site of Al, with 4 N at 2.01 to 2.79 Å and 1 O at 2.18 Å. One O lies 0.45 Å from a 4-fold site of N, with 3 Al at 1.79 to 2.00 Å and 1 Hf at 2.18 Å. Those two atoms are 2.18 Å apart. Its largest moments, in μB, are 0.76 on Hf, 0.25 on Al and 0.15 on O."}}, {"method": "HSE06", "charge": -1, "stable_for_fermi_levels_eV": [4.87, 5.26], "net_spin_μB": 1, "structure": "One O lies between the sites, with 3 Al at 1.78 to 1.93 Å and 1 Hf at 2.09 Å. One Hf lies 0.35 Å from a 4-fold site of Al, with 1 O at 2.09 Å, 4 N at 2.09 to 2.84 Å and 1 Al at 2.70 Å. A 4-fold site of N is empty, 1.10 Å from the O and 1.64 Å from the Hf. Those two atoms are 2.09 Å apart. Its largest moments, in μB, are 0.39 on Hf and 0.11 on Al.", "energy_eV": {"HSE06": -15357.911}, "of_which_Kumagai_Oba_correction_eV": -0.021, "nearest_atoms": ["O 0.66 0.38 0.60", "Hf -1.03 -0.59 -0.15", "Al 2.02 -0.73 0.26", "Al 0.38 2.11 0.26", "Al 0.33 0.19 -2.35", "Al 0.43 0.25 2.52", "N -2.89 0.29 -0.50", "N -1.19 -2.65 -0.50", "N -1.18 -0.68 2.08", "N 2.06 -0.77 2.18", "N 0.36 2.17 2.18"], "next_state_found": {"method": "HSE06", "higher_by_eV": {"HSE06": 0.09}, "net_spin_μB": 1, "structure": "One Hf lies on a 4-fold site of Al, with 1 O at 2.06 Å and 3 N at 2.07 to 2.15 Å. One O lies between the sites, with 2 Al at 1.75 to 1.79 Å and 1 Hf at 2.06 Å. A 4-fold site of N is empty, 1.68 Å from the Hf and 1.23 Å from the O. Those two atoms are 2.06 Å apart. Its largest moments, in μB, are 0.37 on Hf."}}, {"method": "HSE06", "charge": -2, "stable_for_fermi_levels_eV": [5.26, 5.6], "net_spin_μB": 0, "structure": "One Hf lies on a 4-fold site of Al, with 1 O at 2.09 Å and 3 N at 2.12 to 2.15 Å. One O lies between the sites, with 3 Al at 1.78 to 1.99 Å, 1 Hf at 2.09 Å and 1 N at 2.31 Å. A 4-fold site of N is empty, 1.64 Å from the Hf and 1.51 Å from the O. Those two atoms are 2.09 Å apart.", "energy_eV": {"HSE06": -15352.654}, "of_which_Kumagai_Oba_correction_eV": 0.349, "nearest_atoms": ["Hf 1.00 0.10 0.55", "O -0.63 0.58 -0.66", "Al -0.33 -2.38 0.66", "Al -0.35 -0.73 -1.83", "Al -1.83 0.28 0.77", "Al -1.82 1.84 -1.64", "N 2.87 -0.77 0.08", "N 1.20 2.18 0.11", "N 1.22 0.23 2.69", "N -2.04 2.17 0.26", "N -1.99 0.13 -2.53", "Al 1.16 2.01 -1.78", "N 1.25 0.21 -2.42"], "next_state_found": {"method": "HSE06", "higher_by_eV": {"HSE06": 0.32}, "net_spin_μB": 0, "structure": "One O lies between the sites, with 3 Al at 1.78 to 1.86 Å and 1 Hf at 2.09 Å. One Hf lies 0.36 Å from a 4-fold site of Al, with 1 O at 2.09 Å, 4 N at 2.12 to 2.83 Å and 1 Al at 2.64 Å. A 4-fold site of N is empty, 1.17 Å from the O and 1.60 Å from the Hf. Those two atoms are 2.09 Å apart."}}, {"method": "HSE06", "charge": -3, "stable_for_fermi_levels_eV": null, "net_spin_μB": 1, "structure": "One O lies between the sites, with 3 Al at 1.80 to 1.95 Å, 1 Hf at 2.09 Å and 1 N at 2.31 Å. One Hf lies 0.31 Å from a 4-fold site of Al, with 1 O at 2.09 Å, 3 N at 2.12 to 2.22 Å and 1 Al at 2.69 Å. A 4-fold site of N is empty, 1.60 Å from the O and 1.60 Å from the Hf. Those two atoms are 2.09 Å apart. Its largest moments, in μB, are 0.34 on Hf and 0.15 on Al.", "energy_eV": {"HSE06": -15346.773}, "of_which_Kumagai_Oba_correction_eV": 1.094}, {"method": "HSE06", "charge": -4, "stable_for_fermi_levels_eV": null, "net_spin_μB": 0, "structure": "One O lies between the sites, with 3 Al at 1.83 to 1.89 Å, 1 Hf at 2.11 Å and 1 N at 2.38 Å. One Hf lies 0.33 Å from a 4-fold site of Al, with 1 O at 2.11 Å, 3 N at 2.13 to 2.27 Å and 2 Al at 2.63 to 2.74 Å. A 4-fold site of N is empty, 1.92 Å from the O and 1.59 Å from the Hf. Those two atoms are 2.11 Å apart.", "energy_eV": {"HSE06": -15340.216}, "of_which_Kumagai_Oba_correction_eV": 2.216}], "search": {"charges_tried": [-4, -3, -2, -1, 0, 1, 2, 3, 4], "r2SCAN_relaxations_in_the_small_cell": 457, "r2SCAN_relaxations_in_the_main_cell": 52, "HSE06_relaxations": 21}, "host_crystal": {"lattice": "relaxed in r²SCAN", "primitive_cell_Å": ["3.1066 0.0000 0.0000", "-1.5533 2.6904 0.0000", "0.0000 0.0000 4.9785"], "atoms_Å": ["Al 0.0000 1.7936 0.0010", "Al 1.5533 0.8968 2.4902", "N 0.0000 1.7936 1.9008", "N 1.5533 0.8968 4.3900"], "static_permittivity_in_r2SCAN_xx_yy_zz": [7.7, 7.7, 9.1], "supercells": {"small": {"atoms": 72, "nearest_image_Å": 9.6}, "main": {"atoms": 160, "nearest_image_Å": 12.4, "matrix": [[-4, 0, 0], [1, -2, 2], [2, 5, 0]], "k_point": [0.188, 0.145, 0.25]}, "large": {"atoms": 320, "nearest_image_Å": 15.9}}}, "notes_on_the_results": {"notes_with_values_in_HSE06_unless_they_name_another_method": ["Hf_Al(-1) has another spin within 0.1 eV, so its spin is undecided."]}, "run_times": ["search of many r²SCAN relaxations, four at a time, in the small cell, 13 runs (72 atoms): 405 to 1,162 s each on 16 vCPUs (AMD EPYC).", "r²SCAN relaxation, in the main cell, 58 runs: 26 to 235 s each on 8 vCPUs (AMD EPYC, Intel Xeon).", "HSE06 band edges, in the primitive cell (4 atoms): 8 s on 32 vCPUs (AMD EPYC).", "r²SCAN band edges, in the primitive cell, 2 runs (4 atoms): 6 to 10 s each on 32 vCPUs (AMD EPYC).", "HSE06 relaxation, in the main cell, 22 runs: 5 to 18 s each on one H100.", "r²SCAN relaxation, in the large cell: 29 s on 32 vCPUs (AMD EPYC).", "r²SCAN relaxation, in the large cell, 5 runs: 5 to 8 s each on one H100.", "PBE0 relaxation, in the main cell, 6 runs: 4 to 7 s each on one H100.", "PBE0 band edges, in the primitive cell (4 atoms): 9 s on 32 vCPUs (AMD EPYC)."]}